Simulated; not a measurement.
{"formula": "Ag2CdSnSe4", "space_group": "I-42m", "property": "Seebeck coefficient against doping and temperature", "of": {"carriers": "holes"}, "method": {"name": "Boltzmann equation at a constant relaxation time, on HSE06's bands with spin–orbit coupling, as our own script fitted them to its levels and r²SCAN's", "program": "The DFT code and BoltzTraP2 26.3.1", "known_error": "In our tests on five undoped semimetals at 300 K, it had the wrong sign in two, and missed the measured coefficients by 8 to 79 μV/K, while it gave another, Fe₂VAl, a false gap of about 1 eV. In later tests with the DFT code on ScAs and WSi₂, whose bands overlap by over 1 eV, it had the right signs, and missed their small coefficients by up to 7 μV/K. In our tests on 16 doped crystals with gaps under 1 eV in r²SCAN, it missed 66 measured coefficients by 20 μV/K in the median, and nine in ten by under 70."}, "notes": ["BoltzTraP2 interpolated the bands from 112 k-points that symmetry leaves distinct, and misses further points near the edges by about 1 meV.", "Each mass is that of one parabolic band with as many holes and the same conductivity or Seebeck coefficient. Those are of the holes alone, and count the undoped crystal's own among them.", "The values without an axis are for grains of all orientations side by side.", "While one sign of carrier conducts, the coefficient depends on how the relaxation time changes with energy, and not on its length. The second set of values has scattering in proportion to the density of states, which in doped crystals missed measurements by more, nearly always falling short, and sometimes had the wrong sign.", "Doping only moves the Fermi level in the static crystal's bands, which is crude at 10²¹ per cm³. Phonon drag and polarons are left out, and whether the crystal can be so doped or so heated isn't calculated.", "The remaining notes are on the crystal's structure and ground state.", "The ground state's two gaps alone don't show whether spin–orbit coupling has inverted the bands.", "r²SCAN+rVV10 puts Cu's and Ag's filled d levels too high, so such a compound's gap is typically 0.6 to 1.1 eV too narrow, and can close."], "caution": "Some of these results are doubtful; see the notes after them.", "values": {"net_doping_per_cm3": [1e+18, 1e+19, 1e+20, 1e+21], "seebeck_coefficient_microvolt_per_K": {"300 K": [435, 260, 135, 55], "600 K": [598, 407, 231, 106], "900 K": [192, 480, 300, 144]}, "seebeck_coefficient_with_scattering_by_density_of_states_microvolt_per_K": {"300 K": [291, 116, 56, 13], "600 K": [388, 258, 115, 32], "900 K": [-410, 147, 172, 57]}, "seebeck_coefficient_by_axis_microvolt_per_K": {"a": {"300 K": [423, 250, 134, 56], "600 K": [595, 404, 231, 109], "900 K": [204, 481, 303, 148]}, "c": {"300 K": [472, 288, 137, 54], "600 K": [606, 413, 231, 99], "900 K": [164, 475, 295, 134]}}, "conductivity_over_relaxation_time_1e18_per_ohm_m_s": {"300 K": [0.048, 0.44, 3.6, 32], "600 K": [0.037, 0.37, 3.5, 31], "900 K": [0.062, 0.33, 3.2, 29]}, "conductivity_over_relaxation_time_by_axis_1e18_per_ohm_m_s": {"a": {"300 K": [0.054, 0.48, 3.8, 34], "600 K": [0.04, 0.39, 3.7, 33], "900 K": [0.065, 0.35, 3.4, 31]}, "c": {"300 K": [0.035, 0.35, 3.3, 29], "600 K": [0.032, 0.32, 3.1, 27], "900 K": [0.056, 0.29, 2.8, 25]}}, "undoped_seebeck_coefficient_microvolt_per_K": {"600 K": -413, "900 K": -269}, "undoped_seebeck_coefficient_with_scattering_by_density_of_states_microvolt_per_K": {"600 K": -549, "900 K": -358}, "undoped_seebeck_coefficient_by_axis_microvolt_per_K": {"a": {"600 K": -406, "900 K": -262}, "c": {"600 K": -430, "900 K": -284}}, "undoped_conductivity_over_relaxation_time_1e18_per_ohm_m_s": {"600 K": 0.0052, "900 K": 0.087}, "undoped_conductivity_over_relaxation_time_by_axis_1e18_per_ohm_m_s": {"a": {"600 K": 0.0054, "900 K": 0.09}, "c": {"600 K": 0.0049, "900 K": 0.083}}, "undoped_carriers_of_each_sign_per_cm3": {"600 K": 1.9e+16, "900 K": 3.6e+17}, "fermi_level_below_the_valence_band_top_eV": {"300 K": [-0.06, 0.01, 0.1, 0.29], "600 K": [-0.2, -0.08, 0.06, 0.27], "900 K": [-0.37, -0.19, -0.01, 0.24]}, "conductivity_mass_in_electron_masses": {"300 K": [0.59, 0.64, 0.77, 0.88], "600 K": [0.76, 0.77, 0.81, 0.91], "900 K": [0.85, 0.85, 0.87, 0.98]}, "seebeck_mass_in_electron_masses": {"300 K": [0.63, 0.74, 1.1, 1.9], "600 K": [1.2, 1.2, 1.3, 1.9], "900 K": [1.5, 1.5, 1.6, 1.9]}, "highest_power_factor_over_relaxation_time_1e10_W_per_m_K2_s": {"300 K": 9.7, "600 K": 35, "900 K": 60}, "doping_at_that_power_factor_per_cm3": {"300 K": 1e+21, "600 K": 1e+21, "900 K": 1e+21}, "seebeck_coefficient_at_that_power_factor_microvolt_per_K": {"300 K": 55, "600 K": 106, "900 K": 144}, "with_a_coefficient_of_at_least_100_microvolt_per_K": {"highest_power_factor_over_relaxation_time_1e10_W_per_m_K2_s": {"300 K": 7.6}, "doping_at_that_power_factor_per_cm3": {"300 K": 2e+20}, "seebeck_coefficient_at_that_power_factor_microvolt_per_K": {"300 K": 100}}, "gap_of_these_bands_eV": 0.65}, "structure": {"cell": {"a": 5.971, "c": 12.358}, "sites": [["Ag", "4d", 0, 0.5, 0.25], ["Cd", "2a", 0, 0, 0], ["Sn", "2b", 0, 0, 0.5], ["Se", "8i", 0.2422, 0.2422, 0.376]], "relaxed_in": "r²SCAN+rVV10", "starting_structure": "a calculated one from the Open Quantum Materials Database"}, "ground_state": {"method": "r²SCAN+rVV10", "program": "dft", "energy_above_hull_meV_per_atom": 14, "magnetic_order": "none"}, "notes_on_the_results": {"notes": ["The bands are r²SCAN's, corrected by a fit to HSE06's own levels at 35 k-points. Near the edges the fit misses a point that is left out of it by about 6 meV, on average.", "The bands have a gap of 0.65 eV, against a gap of 0.12 eV in r²SCAN with spin–orbit coupling. HSE06 was made self-consistent on a thin k-mesh, which can widen a narrow gap by about 0.05 eV.", "Within 0.3 eV of their top, the valence bands have maxima at Γ (one valley) and at Γ (one valley, 0.10 eV lower).", "The undoped crystal's own electrons and holes change the coefficient by 10 μV/K or more up to 10¹⁹ per cm³ at 900 K, and the second set's often at heavier doping and lower temperature too. Those values hang on the gap, and on giving electrons and holes the same relaxation time.", "The undoped values hang on the gap, and the coefficient above all on the assumption that electrons and holes have the same relaxation time. At 600 K they hold only for a perfect crystal, since a real one's defects can outnumber so few carriers. At 300 K the gap is too wide for the sums to give them.", "The highest power factor is sought among the dopings of 10¹⁷ to 10²¹ per cm³ that give the coefficient the carriers' own sign, and leave the Fermi level within 0.5 eV of the gap. At 300, 600 and 900 K it is still rising at one of those limits. At 300 K its coefficient is under 100 μV/K in size, so the carriers' own conduction of heat would leave a poor thermoelectric.", "The remaining notes are on the crystal's structure and ground state.", "Learned potentials relaxed some other structures of this formula and put them higher, and DFT didn't calculate them, so one may still be lower."]}, "run_times": {"this_property": ["r²SCAN single point, 2 runs (8 atoms): 10 s (75 k-points) and 15 s (200 k-points) on 4 vCPUs (AMD EPYC).", "r²SCAN single point with band energies, 3 runs (8 atoms, 147 k-points): from 15 s (bands at 3 k-points) to 24 s (bands at 70 k-points) on 4 vCPUs (AMD EPYC), summing to 54 s.", "r²SCAN+SOC single point with band energies, 4 runs (8 atoms, 75 k-points): from 16 s (bands at 12 k-points) to 37 s (bands at 81 k-points) on 16 vCPUs (AMD EPYC), summing to 95 s.", "r²SCAN+SOC single point with band energies, 2 runs (8 atoms, 75 k-points): 23 s (bands at 4 k-points) and 37 s (bands at 5 k-points) on 4 vCPUs (AMD EPYC).", "Gaussian-process model of a hybrid's correction to the bands, 3 runs: 1 to 2 s each on 4 vCPUs, summing to 4 s.", "HSE06+SOC single point with band energies, 2 runs (8 atoms, 16 k-points, light settings): 4.3 min (bands at 12 k-points) and 6.0 min (bands at 18 k-points) on 16 vCPUs (AMD EPYC).", "BoltzTraP2, band interpolation and Boltzmann transport (8 atoms, 8 bands, 112 irreducible k-points): 7 s on 4 vCPUs (AMD EPYC).", "BoltzTraP2, band interpolation and search for valleys (8 atoms, 8 bands, 112 irreducible k-points): 8 s on 4 vCPUs (AMD EPYC).", "Together these used 3.4 vCPU-hours."]}}